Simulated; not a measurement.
{"formula": "BaSO4", "space_group": "Pnma", "property": "point defect", "of": {"defect": "K on Ba's site"}, "method": {"name": "r²SCAN supercell at one k-point, searched from several starting structures in PBEsol, corrected for its size, and set against HSE06's band edges", "program": "VASP 6.6.1, with our DFT code for the band edges and the permittivity, and pydefect 0.10.1 for the correction", "known_error": "Twenty-four acceptors' levels were 0.26 eV from measured ones on average, and mostly too deep, and localised holes were up to 0.8 eV too deep; formation energies were 0.5 eV off for Schottky and Frenkel pairs, nearly all in halides, and a like calculation of neutral oxygen vacancies was 0.8 eV off."}, "notes": ["Charges from +1 to −1 were calculated, in a supercell of 96 atoms whose images lie 11.4 Å apart. There, at one mean-value k-point, away from Γ, VASP relaxed eight defect structures with PBEsol, and then, with r²SCAN, the best at each charge that the defect held. A relaxation stops, often at its first step in the second functional, once it is predicted to gain under 4 meV more in the first or 8 meV in the second, and that gain is counted. One that runs out of steps may have up to 50 meV left. The size correction (after Kumagai and Oba) uses a static permittivity of 8.5 to 16.0 by axis.", "The remaining notes are on the crystal's structure and ground state.", "The gap in r²SCAN is typically 20 to 30% too narrow, by our tests."], "caution": "Some of these results are doubtful; see the notes after them.", "values": {"host_band_gap_eV": 8.12, "stable_charges": [0, -1], "further_charges_may_be_stable": true, "transition_levels": [{"charges": "0/-1", "above_valence_band_eV": 1.54, "below_conduction_band_eV": 6.58, "kind": "hole localised at the defect"}], "formation_energy_with_fermi_level_at_valence_band_top_eV": {"0": 1.09, "-1": 2.63}, "formation_energy_with_fermi_level_in_mid_gap_eV": -1.43, "growth_for_these_energies": {"favours_the_defect": "most", "chemical_potentials_from_elements_at_0_K_eV": {"K": -3.88, "Ba": -8.11}, "in_equilibrium_with": ["O₂ gas at 1000 K and 1 bar", "solid K₂S₂O₇ from the Materials Project"]}, "unpaired_electrons": {"0": 1, "-1": 0}, "capture_of_a_carrier": {"charge_before": 0, "captures": "electron", "zero_phonon_line_eV": 6.58, "relaxation_energy_eV": 1.39, "mean_phonon_energy_meV": 75, "huang_rhys_factor": null, "classical_barrier_to_nonradiative_capture_eV": 4.87, "emission_peak_if_radiative_eV": 5.2, "emission_width_at_300_K_eV": 0.8}}, "structure": {"cell": {"a": 8.905, "b": 5.454, "c": 7.177}, "sites": [["Ba", "4c", 0.1845, 0.25, 0.1578], ["S", "4c", 0.0635, 0.25, 0.6906], ["O", "4c", 0.1851, 0.25, 0.5502], ["O", "4c", 0.4135, 0.25, 0.8941], ["O", "8d", 0.0807, 0.0291, 0.8115]], "relaxed_in": "r²SCAN", "starting_structure": "a measured one from the Crystallography Open Database"}, "ground_state": {"method": "r²SCAN", "program": "our DFT code", "energy_above_hull_meV_per_atom": 0, "magnetic_order": "none"}, "notes_on_the_results": {"notes": ["Aligned by the mean electrostatic potential, HSE06's valence-band top lies 0.84 eV below r²SCAN's, and its conduction-band bottom 0.32 eV above r²SCAN's, whose gap is 6.96 eV with the supercell's settings. Unless it is said below, a deep level stays put while those edges move, so its depth changes by that edge's shift.", "At the level (0/−1) the hole is localised on a pair of O that were 2.42 Å apart. Its energy is taken from the orbital that it empties, in the distorted cell with that orbital filled, since r²SCAN would spread it out, and moves with the valence-band top from r²SCAN to HSE06. It isn't known whether the defect can turn positive, since no starting structure put a second hole into the first one's distortion.", "At a charge of −1, it has 12 O at 2.83 to 3.39 Å, where Ba had 12 O at 2.78 to 3.33 Å. At a charge of 0 the defect has the localised hole. It is shared by two O, which close from 2.42 to 2.25 Å and hold 54% and 34% of its orbital.", "At a charge of 0 the defect can capture an electron from the conduction-band bottom, which frees 6.58 eV. The atoms then move, by 4.4 amu^½ Å in mass-weighted distance, and give 1.39 eV to phonons, so the emission peaks at 5.20 eV. Of that relaxation, 0.40 eV is the correction for the cell's size, mostly for the ions' polarisation beyond it. The motion and its forces are only those within the cell. By the forces that set off that motion, the phonons' mean energy is 75 meV, and so the Huang–Rhys factor is 18. That makes the band 0.76 eV wide at half its height in the cold, and 0.80 eV at 300 K. The two states' parabolas cross 4.9 eV up, which is the classical barrier to capture without light. Any error in HSE06's gap passes into these energies. Stiff modes rule the phonons' mean energy, and far softer ones the atoms' motion, so that Huang–Rhys factor can't be trusted. The electron is taken from its band's edge, though by this method it first traps itself in this crystal, by 2.20 eV, which would lower the zero-phonon line by as much. In our tests in GaN, this method's emission peaks were 0.15 to 0.9 eV too low.", "By this method a hole also traps itself in the perfect crystal, by 1.06 eV, so no more than the rest of its depth binds it to the defect.", "O₂ is taken as no richer than at 1000 K and 1 bar, and all else is at 0 K. With the Fermi level less than 5.49 eV below the conduction-band bottom its energy is below zero, so it would form until it had pushed the Fermi level back.", "Only the nearest neighbours are listed, so longer bonds may be left out. HSE06 often makes so wide a gap too narrow, by a few tenths of an eV or, in the widest, by over 2 eV, so levels may lie further from one edge or both than is given, and one just inside the true gap may be missed. The edges' error also passes into the formation energies of charged states, and of those with a shallow or localised carrier.", "The remaining notes are on the crystal's structure and ground state.", "Learned potentials relaxed some other structures of this formula and put them higher, and DFT didn't calculate them, so one may still be lower."]}, "run_times": {"this_property": ["Our DFT code, r²SCAN single point (24 atoms, 36 k-points): 12 s on 4 vCPUs (AMD EPYC).", "Our DFT code, HSE06 single point with band energies (24 atoms, 16 k-points, bands at 2 k-points): 74 s on 16 vCPUs (AMD EPYC).", "Our DFT code, r²SCAN single point with band energies (24 atoms, 64 k-points, bands at 4 k-points): 21 s on 4 vCPUs (AMD EPYC).", "Our DFT code, r²SCAN DFPT Γ-point phonons, permittivity and Born charges with their ground state (24 atoms, 36 k-points, further k-points of its own for the field's response): 50 s on 16 vCPUs (AMD EPYC).", "pydefect, finite-size charge corrections, 16 runs: 2 to 3 s each on 4 vCPUs, summing to 34 s.", "Its runs, timed or not, include those on the perfect crystal, and any on an element, but not those behind its hull of competing phases."]}}